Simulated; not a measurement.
{"formula": "Ca3BiP", "space_group": "R-3c", "property": "Bader charges", "method": {"name": "r²SCAN+rVV10, with Bader's analysis of the density", "program": "our DFT code", "known_error": "In our tests on over 100 crystals, our DFT code's and VASP's mean charges of an element differed by 0.01 e in the median, and by about 0.3 e at most, in perchlorates, where our DFT code's match a calculation with all the electrons."}, "notes": ["A Bader charge is not an oxidation state: in a salt it's usually smaller, and in an alloy it also counts how the atoms share the space.", "Our own script averages the atoms' charges, and gives any maximum of the density on a bond between two like atoms of a non-metal or metalloid to those atoms.", "The values leave out spin–orbit coupling.", "The remaining notes are on the crystal's structure and ground state.", "Without spin–orbit coupling, the gap in r²SCAN+rVV10 of a compound of Pb, Bi or Po can be far wider than the real one, as it is in PbTe and Bi₂Te₃.", "With spin–orbit coupling a gap in r²SCAN+rVV10 is usually too narrow, so it needn't be nearer the real one than the gap without."], "caution": "The crystal's structure or ground state is in some doubt; see the notes after the results.", "values": {"mean_charges_e": {"Ca": 1.41, "Bi": -2.05, "P": -2.17}, "mean_basin_volumes_Å3": {"Ca": 16.2, "Bi": 66.6, "P": 40.0}}, "structure": {"cell": {"a": 7.702, "c": 18.122}, "sites": [["Ca", "18e", 0.4183, 0, 0.25], ["Bi", "6a", 0, 0, 0.25], ["P", "6b", 0, 0, 0]], "relaxed_in": "r²SCAN+rVV10", "starting_structure": "a calculated one from the Alexandria database"}, "ground_state": {"method": "r²SCAN+rVV10", "program": "our DFT code", "energy_above_hull_meV_per_atom": 29, "magnetic_order": "none"}, "notes_on_the_results": {"notes": ["The remaining notes are on the crystal's structure and ground state.", "The crystal lies 29 meV per atom above another structure of this formula, one from OQMD in space group Pnma."]}, "run_times": {"this_property": ["Our DFT code, r²SCAN+rVV10 single point with Bader charges (10 atoms, 5×5×5 k-mesh): 19 s on 4 vCPUs (AMD EPYC)."]}}